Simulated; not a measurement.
{"formula": "HfPdAgZn", "space_group": "F-43m", "property": "relaxed structure and formation energy", "method": {"name": "r²SCAN", "program": "dft", "known_error": "On alloys and other crystals with few anions or none in our tests, it missed measured formation enthalpies by 0.05 eV per atom and volumes by 1.5% on average. Its competing phases and elements may have used any of our builds. Put on one zero, their energies agreed within 0.13 meV per atom in nine of ten, but about one magnetic run in fifty ended in another state."}, "notes": ["A learned potential took the relaxation's first steps, and DFT finished it. No distortion of lower symmetry was looked for, except any that an order of spins or orbitals brings, so the crystal may be unstable against one.", "The values with spin–orbit coupling rest on a further run, with no atom moved. All the others leave it out.", "The hull is built from a list of measured and predicted phases of these elements, in the same method. Most of those were relaxed by a learned potential and then loosely by DFT, which in a few left the potential's cell as it was.", "In our tests the cohesive energies of 22 transition metals missed by 0.4 eV per atom on average, and a compound carries its elements' errors in proportion.", "The states at the Fermi level are averaged over about 0.1 eV.", "Our list of phases has no other structure of this formula, so none was compared."], "values": {"formation_energy_eV_per_atom": -0.325, "energy_above_hull_meV_per_atom": 113, "cohesive_energy_eV_per_atom": 4.03, "band_gap_eV": 0.0, "states_at_fermi_level_per_eV_per_atom": 0.56, "unenhanced_sommerfeld_coefficient_mJ_per_K2_per_mol_of_atoms": 1.32, "density_g_per_cm3": 11.42, "volume_Å3_per_atom": 16.65, "magnetic_order": "none", "formation_energy_with_spin_orbit_eV_per_atom": -0.326, "band_gap_with_spin_orbit_eV": 0.0, "states_at_fermi_level_with_spin_orbit_per_eV_per_atom": 0.55, "dimensions_of_bonding": 3, "is_polar": false, "nearest_neighbours_Å": {"Hf–Ag": 2.79, "Hf–Pd": 2.79, "Pd–Zn": 2.79}, "neighbours": {"Hf": "4 Pd at 2.79 Å, 4 Ag at 2.79 Å and 6 Zn at 3.22 Å", "Pd": "4 Hf at 2.79 Å, 4 Zn at 2.79 Å and 6 Ag at 3.22 Å", "Ag": "4 Hf at 2.79 Å, 4 Zn at 2.79 Å and 6 Pd at 3.22 Å", "Zn": "4 Pd at 2.79 Å, 4 Ag at 2.79 Å and 6 Hf at 3.22 Å"}, "lowest_mixture_of_other_formulas": [{"formula": "HfPdZn", "space_group": "Cmcm", "share_of_atoms": 0.75, "formation_energy_eV_per_atom": -0.584, "structure_is_from": "OQMD"}, {"formula": "Ag", "share_of_atoms": 0.25}], "energy_above_that_mixture_meV_per_atom": 113}, "structure": {"cell": {"a": 6.435}, "sites": [["Hf", "4a", 0, 0, 0], ["Pd", "4c", 0.25, 0.25, 0.25], ["Ag", "4d", 0.75, 0.75, 0.75], ["Zn", "4b", 0.5, 0.5, 0.5]], "relaxed_in": "r²SCAN", "before_relaxation": {"source": "a calculated one from the Open Quantum Materials Database", "space_group": "F-43m", "cell": {"a": 6.491}, "sites": [["Hf", "4a", 0, 0, 0], ["Pd", "4c", 0.25, 0.25, 0.25], ["Ag", "4d", 0.75, 0.75, 0.75], ["Zn", "4b", 0.5, 0.5, 0.5]]}}, "notes_on_the_results": {"notes": ["The formation energy is relative to hcp Hf, fcc Pd (ferromagnetic in r²SCAN, unlike the real metal; the moments lower that metal by about 10 meV per Pd atom), fcc Ag and hcp Zn.", "No lower state came from starting with parallel or opposed spins."]}, "run_times": {"relaxation_and_ground_state": ["The learned potential PET-MAD, first guess at the structure, which DFT may not use (4 atoms): 14 s on 4 vCPUs (AMD EPYC).", "r²SCAN single point, 7 runs: from 6 s (4 atoms, 8×8×8 k-mesh, light settings) to 21 s (8 atoms, 256 k-points, spin-polarised, light settings) on 4 vCPUs, summing to 76 s.", "r²SCAN relaxation, 2 runs (4 atoms): 10 s (8×8×8 k-mesh, 3 steps) and 19 s (15×15×15 k-mesh, 4 steps) on 4 vCPUs.", "r²SCAN single point with band energies (4 atoms, 9×9×9 k-mesh, bands at 132 k-points): 13 s on 4 vCPUs (Intel Xeon).", "r²SCAN single point with density of states (4 atoms, 13×13×13 k-mesh): 17 s on 4 vCPUs (Intel Xeon).", "r²SCAN+SOC single point with density of states (4 atoms, 13×13×13 k-mesh): 12 s on 16 vCPUs (AMD EPYC).", "Together these used 13 vCPU-minutes."]}}